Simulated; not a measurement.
{"formula": "Ba2SrCa3", "space_group": "Cmmm", "property": "electric field gradients and quadrupole couplings", "method": {"name": "r²SCAN", "program": "dft", "known_error": "In our tests on 74 crystals, 83 quadrupole couplings of various elements lay typically 10% from the measured ones, and within 25% four times in five, though small ones can be far off."}, "notes": ["The gradients are for atoms at rest. Vzz is the tensor's principal value of largest size. A coupling is the size of eQVzz/h, for the isotope's tabulated quadrupole moment Q (Stone, IAEA, INDC(NDS)-0833, 2021). A site's number counts its element's sites in the structure's order."], "caution": "Some of these results are doubtful; see the notes after them.", "values": {"sites": {"Ba": {"Vzz_1e21_V_per_m2": -2.97, "asymmetry": 0.04, "Vzz_axis": "along c", "isotope": "137Ba", "quadrupole_coupling_size_MHz": 17.0, "highest_NQR_line_MHz": 8.49}, "Sr": {"Vzz_1e21_V_per_m2": -1.21, "asymmetry": 0.75, "isotope": "87Sr", "quadrupole_coupling_size_MHz": 8.89, "highest_NQR_line_MHz": 1.41}, "Ca1": {"Vzz_1e21_V_per_m2": -0.71, "asymmetry": 0.74, "isotope": "43Ca", "quadrupole_coupling_size_MHz": 0.7, "highest_NQR_line_MHz": 0.141}, "Ca2": {"Vzz_1e21_V_per_m2": 0.29, "asymmetry": 0.99, "isotope": "43Ca", "quadrupole_coupling_size_MHz": 0.286, "highest_NQR_line_MHz": 0.055}}}, "structure": {"cell": {"a": 6.104, "b": 17.443, "c": 5.943}, "sites": [["Ba", "4i", 0, 0.3334, 0], ["Sr", "2a", 0, 0, 0], ["Ca", "2c", 0.5, 0, 0.5], ["Ca", "4j", 0, 0.1632, 0.5]], "relaxed_in": "r²SCAN", "starting_structure": "a calculated one from the Alexandria database"}, "ground_state": {"method": "r²SCAN", "program": "dft", "energy_above_hull_meV_per_atom": 50, "magnetic_order": "none"}, "notes_on_the_results": {"notes": ["At Sr, Ca1 and Ca2, a coarser mesh of k-points may change the gradient by up to a quarter, or by 0.04 × 10²¹ V/m² where it is small.", "Where the asymmetry is near 1, Vzz's sign and axis say little."]}, "run_times": {"this_property": ["r²SCAN single point with electric field gradients, 2 runs (6 atoms): 10 s (648 k-points) and 15 s (1,408 k-points) on 16 vCPUs (AMD EPYC)."]}}